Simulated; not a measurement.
{"material": "amorphous Hf₀.₈Pr₀.₂O₁.₉ on GaN", "family": "amorphous insulators on GaN and silicon carbide", "design": {"channel": "GaN", "host": "Hf", "guest": "Pr", "share": 0.2, "nitrogen": 0}, "what": "band alignment of amorphous Hf₀.₈Pr₀.₂O₁.₉ on GaN(0001)", "method": "The line-up is the mean of 10 stacks in r²SCAN, and the insulator's edges are the median of 6 vibrating cells in dielectric-dependent PBE0. All were quenched with the learned potential PET-MAD. The channel's edges are HSE06's, with spin–orbit coupling. The code is our DFT code, but for the channel's lattice and spin–orbit shift and the permittivity, which are VASP's. The interfaces are abrupt, with no interlayer. A stack has a gap if r²SCAN gives it over 0.3 eV at its one k-point. The others are averaged in, and the barriers are unsound if they are the majority. The optical permittivity is from r²SCAN in VASP.", "check_against_measurements": {"summary": "Barriers for holes were compared with 18 photoemission values from three groups, mostly of simple oxides on GaN. A change of insulator within one group's values was 0.63 eV off, against 1.03 eV for predicting no change, but among the metal oxides alone it was hardly better than predicting no change. Barriers for electrons failed the same check (1.6 eV off, no better than no change), and oxynitrides, the interface's own dipole and the other properties are unchecked.", "properties": {"barrier for holes": {"bar": "missed, with an error in a change of 0.63 eV, where 0.5 was allowed and predicting no change gives 1.03", "least_change_taken_as_resolved": "0.65 eV"}}, "failed": {"barrier for electrons": "an error in a change of 1.63 eV, against a bar of 0.50 and 1.60 for predicting no change"}}, "known_limit": "Against 12 measured cases on GaN and SiC, ten of this method's conduction edges were within about 0.8 eV, as often high as low. MgO's was about 3 eV too low, and that of an oxide of Al and Ti 1.5 eV too high. So a change in the barrier for electrons between insulators was no better than predicting none. Where our DFT code holds a lanthanide's 4f shell in the core, it uses pslibrary's PAW files with an added f projector. That projector was set by agreement with VASP, so a repeat in VASP isn't wholly independent.", "caveats": ["The learned potential treated Pr as La. DFT has Pr with its 4f shell in the core, so the edges leave out any 4f levels.", "By our own rule, a cell is partly crystallised if its cations' strongest Bragg peak is over half a perfect crystal's. Glassy ones have 0.15 to 0.4 of it, and some lie between.", "The hybrid's gaps of these glasses can miss those of real films by about 2 eV either way. Silica's is 9.9 eV against a measured 8.9 (Afanas'ev and Stesmans, 2000), and MgO's barriers on GaN are 2.3 eV for holes and 0.1 for electrons, against a measured 1.2 and 2.8 (Supardan and colleagues, 2019)."], "against_photoemission": "This very pair wasn't compared. In the check's HfO₂ on GaN, the barrier for holes is 0.31 eV above the median of 2 series of measurements (whose values span 1.3 eV). This design may miss by another amount.", "percent_of_stacks_with_a_gap": 100.0, "channel_gap_ev": 3.154, "values": {"electron_barrier_ev": 1.887, "hole_barrier_ev": 1.058, "insulator_gap_ev": 6.1, "density_g_cm3": 8.53, "optical_permittivity": 4.134}, "standard_errors_of_sampling": {"electron_barrier_ev": 0.121, "hole_barrier_ev": 0.104, "insulator_gap_ev": 0.094, "density_g_cm3": 0.043, "optical_permittivity": 0.011}, "partly_crystallised_but_counted_with_the_rest": {"stacks": "0 of 10", "cells_of_the_glass": "1 of 6"}, "definitions": "The barrier for holes is the channel's valence edge less the insulator's, and that for electrons is the insulator's conduction edge less the channel's. By our own rule, the glass's valence edge passes over one filled level for every 20 anions, which in oxides usually puts it 0.2 to 0.7 eV under the highest, and with nitrogen can put it further. Its conduction edge passes over up to as many empty levels that are spread over fewer than ten atoms.", "run_times": ["r²SCAN and HSE06 on the channel's crystal in our DFT code (4 atoms): 11 s on 16 vCPUs (Intel Xeon).", "melt, quench and vibrations of the glass with PET-MAD, 6 runs (87 atoms): 1,270 to 1,957 s each on 4 vCPUs (AMD EPYC).", "r²SCAN relaxation of the glass in our DFT code, 6 runs (87 atoms): 166 to 411 s each on 16 vCPUs (AMD EPYC, Intel Xeon).", "levels of the glass in our DFT code, once with HSE06 and twice with dielectric-dependent PBE0, 6 runs (87 atoms): 377 to 955 s each on 16 vCPUs (AMD EPYC, Intel Xeon).", "melt and quench of the insulator on the channel with PET-MAD, 10 runs (293 atoms): 583 to 1,650 s each on 16 vCPUs (AMD EPYC, Intel Xeon).", "r²SCAN relaxation of the stack in our DFT code, 10 runs (383 atoms): 547 to 2,046 s each on 16 vCPUs (AMD EPYC, Intel Xeon)."]}